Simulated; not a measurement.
{"formula": "AuNbF10", "space_group": "P-1", "property": "band gap under pressure", "method": {"name": "r²SCAN+rVV10, from cells of slightly less and more volume with the shape and atoms relaxed, at 0 K", "program": "dft", "known_error": "In our tests of r²SCAN on nine mostly stiff crystals without moments, the gap's dE/d ln V was on average 1.0 eV from the measured one and its dE/dP 7 meV per GPa, though a soft crystal's error per GPa can be many times that."}, "notes": ["Its molecules, chains or layers are only weakly bound to one another, so the modulus, and any slope per GPa, is rough.", "The slopes leave out spin–orbit coupling, which can change them.", "The remaining notes are on the crystal's structure and ground state.", "In our tests on compounds of Rh, Ir, Pd, Pt or Au with oxygen or a halogen, the gap in r²SCAN+rVV10 was typically 30 to 50% narrower than HSE06's, which may itself be too wide."], "caution": "Some of these results are doubtful; see the notes after them.", "values": {"gap_slope_with_pressure_meV_per_GPa": -21.7, "gap_slope_with_log_volume_eV": 0.3, "least_direct_gap_slope_with_log_volume_eV": 0.25, "hydrostatic_bulk_modulus_GPa": 13.9}, "structure": {"cell": {"a": 5.687, "b": 6.938, "c": 9.418, "alpha": 85.34, "beta": 71.9, "gamma": 77.2}, "sites": [["Au", "2i", 0.0396, 0.2302, 0.3012], ["Nb", "2i", 0.3243, 0.1416, 0.7724], ["F", "2i", -0.0035, 0.2581, 0.859], ["F", "2i", 0.0906, 0.6858, 0.4976], ["F", "2i", 0.1696, 0.136, 0.1007], ["F", "2i", 0.1755, 0.9662, 0.6502], ["F", "2i", 0.218, 0.5814, 0.7481], ["F", "2i", 0.2504, 0.4133, 0.2585], ["F", "2i", 0.3007, 0.0291, 0.3534], ["F", "2i", 0.343, 0.9037, 0.8737], ["F", "2i", 0.3901, 0.2429, 0.5808], ["F", "2i", 0.5001, 0.7285, 0.1502]], "relaxed_in": "r²SCAN+rVV10", "starting_structure": "a guess, made by putting other elements into another crystal's structure, and relaxing or resizing it with learned potentials"}, "ground_state": {"method": "r²SCAN+rVV10", "program": "dft", "energy_above_hull_meV_per_atom": 0, "band_gap_eV": 2.31, "band_gap_with_spin_orbit_eV": 2.29, "magnetic_order": "none"}, "notes_on_the_results": {"notes": ["With 2% less and more volume (steps of 0.02 in ln V), and the shape and atoms relaxed, the pressure changes by +0.30 and −0.26 GPa, which is a bulk modulus of 13.9 GPa. Each 1% of volume changes a by 0.18%, b by 0.41% and c by 0.34%, and the angles too.", "The r²SCAN+rVV10 gap changes by −6 meV when squeezed and by +6 meV when stretched, so dE/d ln V is 0.30 eV and dE/dP is −21.7 meV per GPa.", "The least direct gap changes by −5 meV when squeezed and by +5 meV when stretched, so its dE/d ln V is 0.25 eV and its dE/dP is −18.0 meV per GPa.", "A slope of under 1 eV in the volume is within the method's error, so even its sign is unsure."]}, "run_times": {"this_property": ["r²SCAN+rVV10 relaxation in a fixed cell, 11 runs (24 atoms, 140 k-points): from 28 s (1 step) to 63 s (6 steps) on 16 vCPUs (AMD EPYC), summing to 9.3 min.", "r²SCAN+rVV10 single point with band energies, 3 runs (24 atoms, 32 k-points, bands at 78 k-points): 15 to 17 s each on 16 vCPUs (AMD EPYC), summing to 48 s.", "Together these used 2.7 vCPU-hours."]}}